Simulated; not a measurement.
{"formula": "MgAg2Zn", "space_group": "Fm-3m", "property": "phonon spectrum", "method": {"name": "harmonic phonons by finite displacements in r²SCAN", "program": "The DFT code for the forces and phonopy 4.13 for the interpolation, with our own scripts for the force constants and sums", "known_error": "In our tests on crystals that r²SCAN makes metals without moments, the entropy at 298 K was typically 2% from the measured one and at worst 13% too low (13 crystals), the highest optical frequency at Γ, without any longitudinal shift, typically 4% and at worst 14% (14), and the zone's boundary wasn't tested."}, "notes": ["The force constants are from frozen waves at 6 distinct wavevectors, on a superlattice that is at least 12 Å across.", "The electrons are smeared by 0.15 eV, which weakens any anomaly that comes from the Fermi surface.", "The sums over the modes are given whether or not the crystal survives to each temperature, and leave out anharmonicity, thermal expansion and the electrons' part.", "The k-points can move a metal's low modes far: in our tests a denser mesh raised one by half in one metal, and made a large imaginary one real in another.", "An instability that the Fermi surface causes between the calculated wavevectors could be missed, as could a weak one to a uniform strain.", "The Debye temperature is that of a Debye spectrum with the same mean frequency, and can lie far from the usual one, which rests on the sound waves.", "The dispersion's lines are in the reciprocal axes of the conventional cell, and run from Γ up to the wave that doubles the primitive cell. A point with * is interpolated, which is least sure for the lowest branches, and can make a real mode imaginary."], "structure": {"cell": {"a": 6.421}, "sites": [["Mg", "4a", 0, 0, 0], ["Ag", "8c", 0.25, 0.25, 0.25], ["Zn", "4b", 0.5, 0.5, 0.5]], "relaxed_in": "r²SCAN", "starting_structure": "a measured one from the Crystallography Open Database"}, "values": {"has_imaginary_modes": false, "highest_frequency_cm-1": 249, "optical_frequencies_at_gamma_cm-1": [98, 98, 98, 132, 132, 132, 242, 242, 242], "frequencies_at_zone_boundary_cm-1": {"X": [38, 38, 92, 92, 101, 110, 127, 133, 133, 243, 249, 249], "L": [55, 55, 68, 68, 89, 93, 138, 140, 140, 241, 243, 243]}, "dispersion_cm-1": {"(ζ, 0, 0)": {"ζ = 0": [0, 0, 0, 98, 98, 98, 133, 133, 133, 242, 242, 242], "ζ = 1/4*": [34, 34, 45, 87, 87, 95, 132, 136, 136, 241, 243, 243], "ζ = 1/2": [58, 58, 72, 72, 80, 92, 131, 138, 138, 240, 246, 246], "ζ = 3/4*": [45, 45, 85, 85, 97, 102, 129, 135, 135, 242, 248, 248], "ζ = 1": [38, 38, 92, 92, 101, 110, 127, 133, 133, 243, 249, 249]}, "(ζ, ζ, 0)": {"ζ = 0": [0, 0, 0, 98, 98, 98, 133, 133, 133, 242, 242, 242], "ζ = 1/4*": [24, 47, 70, 80, 81, 93, 133, 136, 137, 242, 242, 244], "ζ = 1/2": [29, 65, 66, 84, 90, 99, 134, 134, 138, 243, 244, 247], "ζ = 3/4*": [33, 67, 79, 87, 91, 98, 130, 133, 142, 246, 247, 248], "ζ = 1": [38, 38, 92, 92, 101, 110, 127, 133, 133, 243, 249, 249]}, "(ζ, ζ, ζ)": {"ζ = 0": [0, 0, 0, 98, 98, 98, 133, 133, 133, 242, 242, 242], "ζ = 1/8*": [22, 22, 48, 88, 93, 93, 134, 134, 135, 242, 242, 242], "ζ = 1/4*": [40, 40, 74, 83, 83, 87, 135, 137, 137, 242, 243, 243], "ζ = 3/8*": [51, 51, 73, 73, 78, 101, 134, 140, 140, 242, 243, 243], "ζ = 1/2": [55, 55, 68, 68, 89, 93, 138, 140, 140, 241, 243, 243]}}, "density_of_states": {"bin_width_cm-1": 20, "percent_of_modes": [0, 3, 11, 13, 21, 2, 22, 3, 0, 0, 0, 0, 25]}, "mean_frequency_cm-1": 132, "mean_frequency_by_element_cm-1": {"Mg": 228, "Ag": 89, "Zn": 120}, "debye_temperature_of_the_mean_frequency_K": 252, "widest_gap_cm-1": 94, "branch_groups": [{"branches": 6, "range_cm-1": [0, 110], "kinetic_energy_percent": {"Ag": 85, "Zn": 11}}, {"branches": 3, "range_cm-1": [127, 146], "kinetic_energy_percent": {"Zn": 76, "Ag": 22}}, {"branches": 3, "range_cm-1": [240, 249], "kinetic_energy_percent": {"Mg": 90}}], "zero_point_energy_meV_per_atom": 24.5, "vibrational_free_energy_meV_per_atom": {"50 K": 23, "100 K": 17, "200 K": -8, "298 K": -45, "600 K": -202, "1000 K": -470}, "vibrational_entropy_J_per_K_mol_atoms": {"50 K": 6.6, "100 K": 16.9, "200 K": 31.3, "298 K": 40.7, "600 K": 57.7, "1000 K": 70.4}, "isochoric_heat_capacity_J_per_K_mol_atoms": {"50 K": 11.0, "100 K": 18.3, "200 K": 22.8, "298 K": 23.9, "600 K": 24.7, "1000 K": 24.8}, "isochoric_specific_heat_at_298_K_J_per_g_K": 0.313, "mean_on_site_force_constant_N_per_m": {"Mg": 79, "Ag": 62, "Zn": 60}, "rms_displacement_along_one_axis_at_298_K_Å": {"Mg": 0.12, "Ag": 0.121, "Zn": 0.113}, "rms_displacement_along_one_axis_at_0_K_Å": {"Mg": 0.061, "Ag": 0.046, "Zn": 0.049}}, "ground_state": {"method": "r²SCAN", "program": "dft", "energy_above_hull_meV_per_atom": 4, "magnetic_order": "none"}, "notes_on_the_results": {"notes": ["The zone's boundary is listed only where a wave doubles the cell. The softest mode there has 75% of its kinetic energy on Ag and 16% on Zn, and moves the atoms mostly across the wavevector."]}, "run_times": {"this_property": ["r²SCAN single point (4 atoms, 3,456 k-points): 17 s on 4 vCPUs (Intel Xeon).", "r²SCAN single point, 11 runs: from 37 s (8 atoms, 1,728 k-points) to 4.7 min (16 atoms, 864 k-points) on 16 vCPUs, summing to 21 min.", "phonopy, phonon spectrum and thermal properties from given force constants (4 atoms): 2 s on 4 vCPUs (Intel Xeon).", "phonopy, phonon density of states from given force constants (4 atoms): 2 s on 4 vCPUs (Intel Xeon).", "phonopy, phonon dispersion from given force constants (4 atoms): 1 s on 4 vCPUs (Intel Xeon).", "Together these used 5.7 vCPU-hours."]}}